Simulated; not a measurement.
{"formula": "BaSm2CuO5", "space_group": "Pnma", "property": "relaxed structure and ground state", "method": {"name": "revPBE+D3", "program": "our DFT code", "in_general": "The crystal is relaxed with density functional theory in our DFT code, a plane-wave PAW code, using revPBE+D3, with spin. That is revPBE, a GGA functional, with the D3(BJ) correction for dispersion forces. DFT starts from a learned potential's guess (PET-MAD or PET-OMat) where that lies near the starting structure, and from the starting structure too where the guess goes far. A few collinear magnetic orders are tried wherever a moment survives, and the relaxation keeps the starting symmetry unless such an order lowers it. All this is at 0 K, for perfectly ordered crystals, without zero-point energy, spin–orbit coupling or a Hubbard U.", "caveats": ["Sm's empty 4f level may really lie below the conduction band, and narrow the gap.", "Holding 4f in the core can leave false steps in formation energy against La and Lu, which keep it in the valence. We haven't measured them in revPBE+D3. A frozen 4f shell overstates the lanthanides' contraction. In our r²SCAN tests against measured cells, insulators' volumes were typically 2% too large with Pr or Nd and 1 to 2% too small with Dy to Tm, against 0.5% too large with Y, La or Lu.", "Our PAW files hold the 4f electrons of Sm in the core, as those of a trivalent ion, so its 4f moments and levels are left out unless a method treats that shell by name."]}, "notes": ["Sm is calculated as trivalent, with its 4f electrons held in the core, so their moment and levels are left out. Its PAW file is pslibrary's, regenerated by Quantum ESPRESSO 7.5's atomic code with an added f projector that was set by agreement with VASP."], "structure": {"cell": {"a": 12.372, "b": 5.763, "c": 7.302}, "sites": [["Ba", "4c", 0.0929, 0.25, 0.0694], ["Sm", "4c", 0.2118, 0.25, 0.6126], ["Sm", "4c", 0.4257, 0.25, 0.8954], ["Cu", "4c", 0.3386, 0.25, 0.2816], ["O", "4c", 0.4029, 0.25, 0.5752], ["O", "8d", 0.0666, 0.51, 0.668], ["O", "8d", 0.2266, 0.007, 0.3501]], "relaxed_in": "revPBE+D3", "starting_structure": "a measured one from the Crystallography Open Database", "before_relaxation": {"space_group": "Pnma", "cell": {"a": 12.405, "b": 5.744, "c": 7.283}, "sites": [["Ba", "4c", 0.0942, 0.25, 0.0679], ["Sm", "4c", 0.211, 0.25, 0.6146], ["Sm", "4c", 0.4261, 0.25, 0.8946], ["Cu", "4c", 0.3408, 0.25, 0.2868], ["O", "4c", 0.405, 0.25, 0.576], ["O", "8d", 0.063, 0.511, 0.668], ["O", "8d", 0.226, 0.006, 0.351]]}}, "values": {"volume_Å3_per_atom": 14.46, "density_g_per_cm3": 7.42, "formation_energy_eV_per_atom": -2.604, "band_gap_eV": 0.88, "least_direct_gap_eV": 0.9, "magnetic_order_without_4f_moments": "antiferromagnetic", "net_spin_moment_without_4f_moments_μB_per_formula_unit": 0.0, "largest_atomic_spin_moment_without_4f_moments_μB": 0.55}, "measured": ["Measured at an unlisted temperature: a = 12.405 Å, b = 5.744 Å and c = 7.283 Å (Schiffler and Müller-Buschbaum, Zeitschrift für anorganische und allgemeine Chemie, 1986; COD 2002374). The relaxed volume is 0.3% larger. In the measured cell, the relaxed fractional coordinates put every atom within 0.05 Å of its measured place."], "notes_on_the_results": {"notes": ["Relaxed BaSm₂CuO₅: space group Pnma, 36 atoms in the primitive cell, 14.46 Å³ per atom, 7.42 g/cm³", "Neighbours: Ba has 11 O at 2.58 to 3.31 Å. Sm1 has 7 O (2 at 2.37, 3 at 2.38 and 2 at 2.40 Å). Sm2 has 7 O (3 at 2.35, 2 at 2.42 and 2 at 2.43 Å) and 1 Cu at 3.02 Å. Cu has 5 O (2 at 1.99, 2 at 2.03 and 1 at 2.29 Å) and 2 Sm at 2.88 and 3.02 Å [CuO₅ square pyramid]. O1 has 1 Cu at 2.29 Å, 2 Sm at 2.35 and 2.38 Å and 3 Ba (1 at 2.58 and 2 at 2.88 Å). O2 and O3 have 1 Cu at 1.99 to 2.03 Å, 3 Sm at 2.35 to 2.43 Å and 2 Ba at 2.98 to 3.31 Å. The shortest Ba–Cu distance is 3.33 Å, Sm–Sm 3.36 Å, Ba–Sm 3.65 Å and Ba–Ba 3.82 Å.", "Formation energy: −2.604 eV per atom, from bcc Ba (space group Im-3m), rhombohedral Sm (space group R-3m), fcc Cu (space group Fm-3m) and O₂ molecules.", "Holding 4f in the core can leave false steps in formation energy against La and Lu, which keep it in the valence. We haven't measured them in revPBE+D3. A frozen 4f shell overstates the lanthanides' contraction. In our r²SCAN tests against measured cells, insulators' volumes were typically 2% too large with Pr or Nd and 1 to 2% too small with Dy to Tm, against 0.5% too large with Y, La or Lu. Sm's empty 4f level may really lie below the conduction band, and narrow the gap.", "Magnetism: antiferromagnetic, with no net moment. Spins are opposed in half of the Cu–Cu pairs at 5.14 Å and in all at 5.76 Å. The spins form alternating (011) layers, 4.5 Å apart. The moments within atomic spheres, whose radii are about 0.4 of each atom's shortest bond and so grow with it, are Cu ±0.55, O2 ±0.09, O3 ±0.09 μB. Sm's 4f moment is left out, since its 4f electrons are held in the core.", "This is the lowest state found from 14 collinear starts. On the structure relaxed from parallel spins, rougher runs with fewer k-points give the states these energies in meV per Cu, by the share of Cu–Cu pairs that are opposed: this order (half at 5.14 Å, half at 5.87 Å, none at 6.20 Å and all at 7.30 Å), −18.1; half at 5.14 Å, half at 5.87 Å, none at 6.20 Å and none at 7.30 Å, −18.0; none at 5.14 Å, all at 5.87 Å, all at 6.20 Å and none at 7.30 Å, −17.6; all at 5.14 Å, none at 5.87 Å, all at 6.20 Å and none at 7.30 Å, −15.5; parallel, 0. With the full k-points, and relaxed only where that promised a gain, this state lies 18.7 meV per Cu below parallel spins. Relaxing this order promised next to no gain, so its structure is the one to which the parallel start relaxed. The list leaves out further states, from −10.8 up.", "Band gap (revPBE+D3): 0.88 eV, indirect. The least direct gap is 0.90 eV. That is in the zone of the magnetic cell, which is twice as large as the crystal's primitive cell and folds its bands."]}, "run_times": {"this_calculation": ["The learned potential PET-OMat, first guess at the structure, which DFT may not use (36 atoms): 9 s on 4 vCPUs (Intel Xeon).", "Our DFT code, revPBE+D3 single point, 9 runs (36 atoms): from 16 s (24 k-points, light settings) to 76 s (24 k-points, spin-polarised, light settings) on 4 vCPUs (AMD EPYC), summing to 7.2 min.", "Our DFT code, revPBE+D3 single point, 14 runs (spin-polarised): from 16 s (36 atoms, 24 k-points, light settings) to 60 s (72 atoms, 16 k-points, light settings) on 16 vCPUs, summing to 7.5 min.", "Our DFT code, revPBE+D3 relaxation (36 atoms, 40 k-points, spin-polarised, 8 steps): 1.8 min on 16 vCPUs (AMD EPYC).", "Our DFT code, revPBE+D3 single point with band energies, 3 runs (72 atoms, 45 k-points, spin-polarised): from 3.2 min (bands at 10 k-points) to 4.9 min (bands at 72 k-points) on 16 vCPUs, summing to 13 min.", "s-dftd3, D3 dispersion energies at several volumes (36 atoms): 1 s on 4 vCPUs (AMD EPYC).", "Together these used 6.4 vCPU-hours."]}}